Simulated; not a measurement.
{"formula": "Y3Rh2Ge3", "space_group": "Cmcm", "property": "optical response and colour of a metal", "method": {"name": "r²SCAN", "program": "dft", "known_error": "In our tests on 21 metals, its reflectance near 633 nm missed the measured one by 4 percentage points in the median, but by 19 to 28 in copper, TiN and AuAl₂, and in an earlier test by 38 in VN."}, "notes": ["The spectrum is that of independent particles, without local fields or spin–orbit coupling. The free electrons' damping isn't calculated, but taken as 0.1 eV. The transitions between bands are smeared by 0.1 eV, and their lifetimes, which would smooth peaks and dips, are left out.", "A reflectance is a flat surface's at normal incidence, and the colour is that of its mirror reflection in daylight. They and ε are means over polarisations. The film is free-standing and has that mean ε, and the sunlight is AM1.5G. The sphere is far smaller than the wavelength, and a value for a range is a mean over photon energy.", "The lowest plasmon is taken as the first energy at which ε₁ rises through zero with an ε₂ under 2, or under 5 if that zero is sharp. The strongest peak of energy loss can lie far higher. Over 8 eV ε₁ often grazes zero, so the plasmon can be many eV wide, and another zero could have counted. Its energy hasn't been tested against measurement."], "values": {"unscreened_plasma_energy_of_free_electrons_eV": 2.92, "least_unscreened_plasma_energy_over_polarisations_eV": 2.13, "polarisation_of_plasmon_and_onset": "along a", "lowest_plasmon_eV": 15.55, "interband_onset_eV": null, "reflectance_percent": {"450 nm": 45, "550 nm": 43, "633 nm": 46, "650 nm": 47}, "permittivity_at_633_nm": {"ε1": 2.3, "ε2": 15}, "interband_ε2": {"0.5 eV": 41, "0.75 eV": 32, "1 eV": 24, "1.25 eV": 23, "1.5 eV": 20, "2 eV": 14, "3 eV": 11, "5 eV": 8.7}, "colour_CIELAB": {"L*": 72, "a*": 3, "b*": 0, "C*": 3}, "sunlight_absorbed_by_an_opaque_piece_percent": 50, "daylight_through_a_10_nm_film_percent": 33, "width_of_hyperbolic_range_eV": 0.0, "absorption_of_a_small_sphere_in_water_um2_per_um3": {"400 to 700 nm": 17, "700 to 1350 nm": 6.3}, "mean_interband_ε2_from_800_to_2500_nm": 27}, "structure": {"cell": {"a": 4.277, "b": 10.525, "c": 14.235}, "sites": [["Y", "4c", 0, 0.142, 0.25], ["Y", "8f", 0, 0.4155, 0.1099], ["Rh", "8f", 0, 0.2963, 0.5979], ["Ge", "4c", 0, 0.8419, 0.25], ["Ge", "8f", 0, 0.1198, 0.0373]], "relaxed_in": "r²SCAN", "starting_structure": "a calculated one from the Alexandria database"}, "ground_state": {"method": "r²SCAN", "program": "dft", "energy_above_hull_meV_per_atom": 4, "magnetic_order": "none"}, "notes_on_the_results": {"notes": ["The free electrons' plasma energy is 2.92 eV (3.9 along a, 2.5 along b and 2.1 along c). The plasmon is given for light polarised along a, where the crystal conducts best. That polarisation's ε₁ first rises through zero at 1.17 eV, but with an ε₂ of 22 that is too damped to count as a plasmon. The lowest zero that is sharp, or has little loss, is the plasmon at 15.55 eV.", "For light polarised along a, the ε₂ of the transitions between bands is already over 1 at 0.3 eV, the lowest energy that is looked at, so no onset is given. A clear window, in which it stays under 1 just above the plasmon, is looked for only where the plasmon lies under 5 eV.", "At 633 nm, depending on the polarisation, it reflects 47% along a, 41% along b and 49% along c, a contrast of 8 points.", "The absorption of a small sphere of it in water has no strong, clear peak between 0.5 and 5 eV, but rises to 49 μm² per μm³ by 5 eV. The sphere's plasmon needs ε₁ near −3.5 and a small ε₂.", "From 4.68 eV to 5.91 eV, ε₁ is negative for one polarisation and positive for another, and that is the widest of several such stretches. But to count as hyperbolic it has to be larger in size than ε₂ in both, and no such range is 0.05 eV wide. Within that stretch it comes nearest at 5.32 eV, where ε is 0.74 + 10i along a, −0.07 + 7.1i along b and −0.59 + 8.0i along c."]}, "run_times": {"this_property": ["r²SCAN single point with independent-particle optics (16 atoms, 192 k-points, 253 bands, k·p interpolation between the k-points): 4.9 min on 4 vCPUs (AMD EPYC)."]}}